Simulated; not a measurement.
{"formula": "BaSr2SnO", "space_group": "P4/mmm", "property": "surface energy and work function", "of": {"face": "(0 0 1)", "terminations": ["Sr2O, with BaSn at 2.66 Å beneath it as cut", "BaSn, with Sr2O at 2.66 Å beneath it as cut"]}, "method": {"name": "r²SCAN+rVV10 on a slab", "program": "dft", "known_error": "In our r²SCAN tests, work functions were 0.2 eV too low on average and up to 0.7 (37 faces of 16 crystals), and five elements' mean surface energies within 21% of measurement; compounds' are untested."}, "notes": ["The surface stress is rough: in our test on one face of a metal, it went from 0.8 to 1.9 N/m with the mesh and the thickness.", "The cut breaks 14.8 Sr–Sn (3.72 Å) and 3.7 Ba–O (2.66 Å) bonds per nm², for the two new faces together.", "The slab's two sides differ, so its energy and stress are their means, and any pair of numbers is in the order of the terminations.", "The slab is bare and stoichiometric. A learned potential (PET-OMat) chose its cut and starting positions, from which r²SCAN+rVV10 relaxed it, with its middle held. A reconstruction may have been missed, and no other thickness was tried.", "The values leave out spin–orbit coupling."], "caution": "Some of these results are doubtful; see the notes after them.", "values": {"mean_surface_energy_J_per_m2": 0.83, "work_function_eV": [2.93, 2.99], "mean_tensile_surface_stress_averaged_over_directions_N_per_m": 1.0, "outer_atoms_move_out_from_slab_middle_A": [{"Sr": 0.04, "O": -0.05}, {"Ba": 0.22, "Sn": -0.36}]}, "structure": {"cell": {"a": 5.193, "c": 5.329}, "sites": [["Ba", "1a", 0, 0, 0], ["Sr", "2e", 0, 0.5, 0.5], ["Sn", "1c", 0.5, 0.5, 0], ["O", "1b", 0, 0, 0.5]], "relaxed_in": "r²SCAN+rVV10", "starting_structure": "a calculated one from the Alexandria database", "slab": {"atoms": 15, "thickness_A": 16.0, "surface_cell": {"a": 5.19, "b": 5.19, "gamma": 90.0}}}, "ground_state": {"method": "r²SCAN+rVV10", "program": "dft", "energy_above_hull_meV_per_atom": 28, "magnetic_order": "none"}, "notes_on_the_results": {"notes": ["Those differ slightly, which adds to the error of any difference between the runs, and can by itself fail a check.", "Another cut of this face gives 0.87 J/m².", "The remaining notes are on the crystal's structure and ground state.", "The ground state's bands, in r²SCAN+rVV10, touch or overlap only slightly, and that functional can close a real gap."]}, "run_times": {"this_property": ["The learned potential PET-OMat, first guess at the structure, which DFT may not use (5 atoms): 10 s on 4 vCPUs (AMD EPYC).", "The learned potential PET-OMat, screening and relaxations of candidate slabs, 3 runs (at most 112 atoms): from 25 s (1 face) to 2.8 min (12 faces) on 16 vCPUs (AMD EPYC), summing to 4.2 min.", "r²SCAN+rVV10 relaxation in a fixed cell, 5 runs (cell with vacuum): from 15 s (15 atoms, 49 k-points, 4 steps) to 68 s (30 atoms, 28 k-points, 5 steps) on 16 vCPUs, summing to 3.4 min.", "r²SCAN+rVV10 single point, 5 runs: from 15 s (15 atoms, 121 k-points, cell with vacuum) to 36 s (20 atoms, 88 k-points, cell with vacuum) on 16 vCPUs, summing to 2.0 min.", "r²SCAN+rVV10 single point, 3 runs (5 atoms): from 46 s (1,573 k-points) to 97 s (1,584 k-points) on 4 vCPUs (Intel Xeon), summing to 3.5 min.", "r²SCAN+rVV10 single point, 2 runs (30 atoms, 66 k-points, cell with vacuum): 2.0 min each on 16 vCPUs (AMD EPYC).", "Together these used 3.9 vCPU-hours.", "These runs were for 5 cuts of its faces together."]}}